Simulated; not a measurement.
{"formula": "MgAl", "space_group": "Pmma", "property": "orbital make-up of the electronic states", "method": {"name": "r²SCAN, with Löwdin's projections of the states", "program": "our DFT code", "known_error": "In our tests on 61 crystals, our DFT code and VASP agreed within 0.05 eV on a centre and 1 point on a share nine times in ten, but another choice of orbitals often changes a share by 10 to 60% of itself, and typically moves a centre by 0.1 eV, or by 0.3 for an early metal's d and 0.7 for a metal's p."}, "notes": ["Our DFT code projects the states on free atoms' orbitals, made orthogonal by Löwdin's method, and our own script averages over energy, so counts and shares are approximate.", "A shell's centre is the mean energy of the middle 80% of its filled states, over all its element's atoms, and its marks are the means around their 10% and 90% points. Its count includes its share of the bonds, so a formally empty shell has one too.", "Energies are from the Fermi level, and states are counted down to −17 eV. A shell may have gaps between its marks, so its centre is a mean and needn't be a level. Weight in a distant band can pull a mark far out, and the centre too.", "Densities of states are of both spins, and are converged to about 5%, except beside narrow peaks and in dips. Those at the Fermi level are averaged over about 0.1 eV, so beside a steep edge they take in its tail."], "caution": "Some of these results are doubtful; see the notes after them.", "structure": {"cell": {"a": 4.885, "b": 2.975, "c": 5.178}, "sites": [["Mg", "2e", 0.25, 0, 0.1689], ["Al", "2f", 0.25, 0.5, 0.6577]], "relaxed_in": "r²SCAN", "starting_structure": "a calculated one from the Open Quantum Materials Database"}, "values": {"filled_shells": {"Al 3p": {"electrons_per_atom": 2.8, "centre_eV": -3.24, "lower_mark_eV": -6.8, "upper_mark_eV": -0.6}}, "states_at_the_fermi_level_per_eV_per_atom": 0.35, "mean_states_per_eV_per_atom_in_ranges_from_the_fermi_level": {"−1.5 to 0 eV": 0.36, "−0.3 to 0 eV": 0.35, "0 to 0.3 eV": 0.37, "0 to 1.5 eV": 0.38}, "shares_at_the_fermi_level_percent": {"Al 3p": 54, "the rest": 46}, "states_at_the_fermi_level_per_eV_per_atom_of_its_element": {"Al 3p": 0.38}}, "ground_state": {"method": "r²SCAN", "program": "our DFT code", "energy_above_hull_meV_per_atom": 36, "magnetic_order": "none"}, "notes_on_the_results": {"notes": ["Within 1.5 eV of the Fermi level the density of states, per eV and atom and averaged over about 0.1 eV, is highest (0.47) at the upper end of that range. Within 1.5 eV of the Fermi level it is lowest (0.30) at the lower end of that range.", "The rest of the states lies in shells that aren't named, such as most elements' outer s, or in no orbital, as between the atoms. At the Fermi level it is so large that the named shells are a poor description. Most metals' empty p shells aren't projected on, so their neighbours' counts and shares take in part of that weight.", "The remaining notes are on the crystal's structure and ground state.", "Another structure of this formula, one from the Materials Project in space group P4/mmm, lies 12 meV per atom below the crystal."]}, "run_times": {"this_property": ["Our DFT code, r²SCAN single point with density of states (4 atoms, 588 k-points, 4,004-point k-mesh for the density of states): 21 s on 4 vCPUs (Intel Xeon)."]}}